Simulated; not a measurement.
{"series": "GaN with 8 X on cation sites, in a cell of 48 formula units, as a film at -2% strain", "what_changes": "the element X", "about": "These values are gathered from the members' own records, and the series may have further members that aren't given here. A pair of members is compared in the methods that have both. The methods disagree on it if two put it in opposite orders, each by more than any stated margin, and it's otherwise too close to tell if one is within that margin. Signs are counted likewise. A percentage is null where the mean size is within the margin. Agreement between methods doesn't show that they're right.", "quantities": [{"quantity": "the wurtzite phase's gap, in eV", "methods_and_checks": ["DFT, from structures that the learned potential PET-MAD proposed. Each semilocal functional has its own relaxations, and any other method is a single point on those of r²SCAN+rVV10. A film is a bulk cell, strained from its own composition's stress-free wurtzite phase. The gap counts a defect's level. The nearest checks against measurements follow. The HSE06 gap, against AlScN, AlBN, AlYN and ZnMgO films: 12% off on 13 values (mark 10%); the changes are 39% off; 7 of 8 go the right way. This missed our marks."], "members": [{"member": "Sc", "r²SCAN+rVV10": 2.86, "r²SCAN": 2.86, "PBEsol": 2.39, "LDA": 2.61, "HSE06": 3.73}, {"member": "B", "r²SCAN+rVV10": 2.84, "r²SCAN": 2.79, "PBEsol": 2.36, "LDA": 2.59, "HSE06": 3.74}, {"member": "Y", "r²SCAN+rVV10": 2.37, "r²SCAN": 2.38, "PBEsol": 1.92, "LDA": 2.1, "HSE06": 3.27}, {"member": "Gd", "r²SCAN+rVV10": 2.25, "r²SCAN": 2.26, "PBEsol": 1.8, "LDA": 1.98, "HSE06": 3.13}, {"member": "La", "r²SCAN+rVV10": 1.66, "r²SCAN": 1.67, "PBEsol": 1.23, "LDA": 1.37, "HSE06": 2.54}, {"member": "Lu", "r²SCAN+rVV10": 2.57, "r²SCAN": 2.57, "PBEsol": 2.11, "LDA": 2.34, "HSE06": 3.43}, {"member": "In", "r²SCAN+rVV10": 1.81, "r²SCAN": 1.81, "PBEsol": 1.37, "LDA": 1.57, "HSE06": 2.68}], "agreement": {"margin": 0.03, "all methods": {"on_each_member's_sign": {"agree": 7, "disagree": 0}, "on_each_pair's_order": {"agree": 20, "disagree": 0, "too_close_to_tell": 1}}, "r²SCAN against r²SCAN+rVV10": {"on_each_member's_sign": {"agree": 7, "disagree": 0}, "on_each_pair's_order": {"agree": 20, "disagree": 0, "too_close_to_tell": 1}, "mean_difference": -0.00286, "mean_absolute_difference_as_percent_of_the_mean_size": 0.5, "mean_absolute_difference_in_changes_between_members_as_percent_of_their_mean_size": 3.5}, "PBEsol against r²SCAN+rVV10": {"on_each_member's_sign": {"agree": 7, "disagree": 0}, "on_each_pair's_order": {"agree": 20, "disagree": 0, "too_close_to_tell": 1}, "mean_difference": -0.454, "mean_absolute_difference_as_percent_of_the_mean_size": 19.4, "mean_absolute_difference_in_changes_between_members_as_percent_of_their_mean_size": 3.7}, "LDA against r²SCAN+rVV10": {"on_each_member's_sign": {"agree": 7, "disagree": 0}, "on_each_pair's_order": {"agree": 20, "disagree": 0, "too_close_to_tell": 1}, "mean_difference": -0.257, "mean_absolute_difference_as_percent_of_the_mean_size": 11.0, "mean_absolute_difference_in_changes_between_members_as_percent_of_their_mean_size": 4.3}, "HSE06 against r²SCAN+rVV10": {"on_each_member's_sign": {"agree": 7, "disagree": 0}, "on_each_pair's_order": {"agree": 20, "disagree": 0, "too_close_to_tell": 1}, "mean_difference": 0.88, "mean_absolute_difference_as_percent_of_the_mean_size": 37.7, "mean_absolute_difference_in_changes_between_members_as_percent_of_their_mean_size": 3.2}}}, {"quantity": "the barrier to uniform reversal by the layered hexagonal structure, in meV per formula unit", "methods_and_checks": ["DFT, from structures that the learned potential PET-MAD proposed. Each semilocal functional has its own relaxations, and any other method is a single point on those of r²SCAN+rVV10. A film is a bulk cell, strained from its own composition's stress-free wurtzite phase. A barrier is its top over the starting state, so it leaves out the larger climb from any lower structure on the way. Barriers have no measured values. The nearest checks against measurements follow, for r²SCAN+rVV10. The steepest slope of a uniform reversal's energy against its polarisation, in stress-free cells, against alloy films' coercive fields: 4.0 times as large on 9 values (mark 50%). This missed our marks. In clamped AlScN it's 6 times. Films switch by nuclei and moving walls. That slope's relative changes, against those of coercive fields: the changes are 39% off; 12 of 14 go the right way. This met our marks."], "members": [{"member": "Sc", "r²SCAN+rVV10": 567.0, "r²SCAN": 550.9, "PBEsol": 537.3, "LDA": 565.8, "HSE06": 560.3}, {"member": "B", "r²SCAN+rVV10": 458.0, "r²SCAN": 426.4, "PBEsol": 448.2, "LDA": 483.4, "HSE06": 429.4}, {"member": "Y", "r²SCAN+rVV10": 528.7, "r²SCAN": 505.9, "PBEsol": 498.4, "LDA": 527.3, "HSE06": 514.3}, {"member": "Gd", "r²SCAN+rVV10": 537.2, "r²SCAN": 508.1, "PBEsol": 503.1, "LDA": 533.0, "HSE06": 522.9}, {"member": "La", "r²SCAN+rVV10": 472.4, "r²SCAN": 446.9, "PBEsol": 448.0, "LDA": 473.8, "HSE06": 457.2}, {"member": "Lu", "r²SCAN+rVV10": 554.5, "r²SCAN": 528.4, "PBEsol": 523.6, "LDA": 554.4, "HSE06": 542.1}, {"member": "In", "r²SCAN+rVV10": 646.5, "r²SCAN": 621.3, "PBEsol": 611.6, "LDA": 648.0, "HSE06": 632.4}], "agreement": {"margin": 2.0, "all methods": {"on_each_member's_sign": {"agree": 7, "disagree": 0}, "on_each_pair's_order": {"agree": 20, "disagree": 1}}, "r²SCAN against r²SCAN+rVV10": {"on_each_member's_sign": {"agree": 7, "disagree": 0}, "on_each_pair's_order": {"agree": 21, "disagree": 0}, "mean_difference": -25.2, "mean_absolute_difference_as_percent_of_the_mean_size": 4.7, "mean_absolute_difference_in_changes_between_members_as_percent_of_their_mean_size": 7.7}, "PBEsol against r²SCAN+rVV10": {"on_each_member's_sign": {"agree": 7, "disagree": 0}, "on_each_pair's_order": {"agree": 20, "disagree": 0, "too_close_to_tell": 1}, "mean_difference": -27.7, "mean_absolute_difference_as_percent_of_the_mean_size": 5.2, "mean_absolute_difference_in_changes_between_members_as_percent_of_their_mean_size": 12.3}, "LDA against r²SCAN+rVV10": {"on_each_member's_sign": {"agree": 7, "disagree": 0}, "on_each_pair's_order": {"agree": 20, "disagree": 1}, "mean_difference": 3.06, "mean_absolute_difference_as_percent_of_the_mean_size": 0.9, "mean_absolute_difference_in_changes_between_members_as_percent_of_their_mean_size": 12.5}, "HSE06 against r²SCAN+rVV10": {"on_each_member's_sign": {"agree": 7, "disagree": 0}, "on_each_pair's_order": {"agree": 21, "disagree": 0}, "mean_difference": -15.1, "mean_absolute_difference_as_percent_of_the_mean_size": 2.8, "mean_absolute_difference_in_changes_between_members_as_percent_of_their_mean_size": 9.2}}}, {"quantity": "the barrier on the lowest free path found, in meV per formula unit", "methods_and_checks": ["DFT, from structures that the learned potential PET-MAD proposed. Each semilocal functional has its own relaxations, and any other method is a single point on those of r²SCAN+rVV10. A film is a bulk cell, strained from its own composition's stress-free wurtzite phase. A barrier is its top over the starting state, so it leaves out the larger climb from any lower structure on the way. On a free path the rows of atoms needn't reverse in step, so its barrier depends on the cell's size. The main method is r²SCAN+rVV10. The other methods have only the saddle that is highest in the main one. Barriers have no measured values. The nearest checks against measurements follow, for r²SCAN+rVV10. The steepest slope of a uniform reversal's energy against its polarisation, in stress-free cells, against alloy films' coercive fields: 4.0 times as large on 9 values (mark 50%). This missed our marks. In clamped AlScN it's 6 times. Films switch by nuclei and moving walls. That slope's relative changes, against those of coercive fields: the changes are 39% off; 12 of 14 go the right way. This met our marks."], "members": [{"member": "Sc", "r²SCAN+rVV10": 115.5, "r²SCAN": 108.6, "PBEsol": 106.9, "LDA": 114.7, "HSE06": 105.8}, {"member": "B", "r²SCAN+rVV10": 117.6, "r²SCAN": 109.3, "PBEsol": 114.1, "LDA": 123.7, "HSE06": 106.9}, {"member": "Y", "r²SCAN+rVV10": 97.0, "r²SCAN": 90.7, "PBEsol": 91.3, "LDA": 98.1, "HSE06": 88.0}, {"member": "Gd", "r²SCAN+rVV10": 96.9, "r²SCAN": 91.0, "PBEsol": 90.9, "LDA": 97.4, "HSE06": 88.4}, {"member": "La", "r²SCAN+rVV10": 71.7, "r²SCAN": 67.8, "PBEsol": 66.6, "LDA": 70.9, "HSE06": 67.2}, {"member": "Lu", "r²SCAN+rVV10": 107.1, "r²SCAN": 99.9, "PBEsol": 99.4, "LDA": 107.3, "HSE06": 96.0}, {"member": "In", "r²SCAN+rVV10": 128.9, "r²SCAN": 121.5, "PBEsol": 120.1, "LDA": 129.1, "HSE06": 119.2}], "agreement": {"margin": 2.0, "all methods": {"on_each_member's_sign": {"agree": 7, "disagree": 0}, "on_each_pair's_order": {"agree": 19, "disagree": 0, "too_close_to_tell": 2}}, "r²SCAN against r²SCAN+rVV10": {"on_each_member's_sign": {"agree": 7, "disagree": 0}, "on_each_pair's_order": {"agree": 19, "disagree": 0, "too_close_to_tell": 2}, "mean_difference": -6.56, "mean_absolute_difference_as_percent_of_the_mean_size": 6.2, "mean_absolute_difference_in_changes_between_members_as_percent_of_their_mean_size": 7.4}, "PBEsol against r²SCAN+rVV10": {"on_each_member's_sign": {"agree": 7, "disagree": 0}, "on_each_pair's_order": {"agree": 20, "disagree": 0, "too_close_to_tell": 1}, "mean_difference": -6.49, "mean_absolute_difference_as_percent_of_the_mean_size": 6.2, "mean_absolute_difference_in_changes_between_members_as_percent_of_their_mean_size": 10.8}, "LDA against r²SCAN+rVV10": {"on_each_member's_sign": {"agree": 7, "disagree": 0}, "on_each_pair's_order": {"agree": 20, "disagree": 0, "too_close_to_tell": 1}, "mean_difference": 0.929, "mean_absolute_difference_as_percent_of_the_mean_size": 1.3, "mean_absolute_difference_in_changes_between_members_as_percent_of_their_mean_size": 10.7}, "HSE06 against r²SCAN+rVV10": {"on_each_member's_sign": {"agree": 7, "disagree": 0}, "on_each_pair's_order": {"agree": 19, "disagree": 0, "too_close_to_tell": 2}, "mean_difference": -9.03, "mean_absolute_difference_as_percent_of_the_mean_size": 8.6, "mean_absolute_difference_in_changes_between_members_as_percent_of_their_mean_size": 10.8}}}, {"quantity": "the polarisation that reverses by the layered hexagonal structure, in μC/cm²", "methods_and_checks": ["DFT, from structures that the learned potential PET-MAD proposed. Each semilocal functional has its own relaxations, and any other method is a single point on those of r²SCAN+rVV10. A film is a bulk cell, strained from its own composition's stress-free wurtzite phase. The nearest checks against measurements follow, for r²SCAN+rVV10. The polarisation, against the remanent one of AlScN, AlBN, AlYN, AlGdN, GaScN and ZnMgO films: 7% off on 15 values (mark 10%); the changes are 37% off; 6 of 6 go the right way. This met our marks."], "members": [{"member": "Sc", "r²SCAN+rVV10": 135.2, "r²SCAN": 134.4, "PBEsol": 135.0, "LDA": 137.8}, {"member": "B", "r²SCAN+rVV10": 149.4, "r²SCAN": 148.3, "PBEsol": 149.9, "LDA": 153.1}, {"member": "Y", "r²SCAN+rVV10": 130.3, "r²SCAN": 129.5, "PBEsol": 130.0, "LDA": 132.7}, {"member": "Gd", "r²SCAN+rVV10": 130.0, "r²SCAN": 129.2, "PBEsol": 129.7, "LDA": 132.5}, {"member": "La", "r²SCAN+rVV10": 129.0, "r²SCAN": 128.0, "PBEsol": 128.6, "LDA": 131.4}, {"member": "Lu", "r²SCAN+rVV10": 132.3, "r²SCAN": 131.5, "PBEsol": 132.1, "LDA": 134.9}, {"member": "In", "r²SCAN+rVV10": 137.4, "r²SCAN": 136.4, "PBEsol": 137.0, "LDA": 140.1}], "agreement": {"margin": 0.3, "all methods": {"on_each_member's_sign": {"agree": 7, "disagree": 0}, "on_each_pair's_order": {"agree": 20, "disagree": 0, "too_close_to_tell": 1}}, "r²SCAN against r²SCAN+rVV10": {"on_each_member's_sign": {"agree": 7, "disagree": 0}, "on_each_pair's_order": {"agree": 20, "disagree": 0, "too_close_to_tell": 1}, "mean_difference": -0.9, "mean_absolute_difference_as_percent_of_the_mean_size": 0.7, "mean_absolute_difference_in_changes_between_members_as_percent_of_their_mean_size": 1.9}, "PBEsol against r²SCAN+rVV10": {"on_each_member's_sign": {"agree": 7, "disagree": 0}, "on_each_pair's_order": {"agree": 20, "disagree": 0, "too_close_to_tell": 1}, "mean_difference": -0.186, "mean_absolute_difference_as_percent_of_the_mean_size": 0.2, "mean_absolute_difference_in_changes_between_members_as_percent_of_their_mean_size": 4.0}, "LDA against r²SCAN+rVV10": {"on_each_member's_sign": {"agree": 7, "disagree": 0}, "on_each_pair's_order": {"agree": 20, "disagree": 0, "too_close_to_tell": 1}, "mean_difference": 2.7, "mean_absolute_difference_as_percent_of_the_mean_size": 2.0, "mean_absolute_difference_in_changes_between_members_as_percent_of_their_mean_size": 5.7}}}]}